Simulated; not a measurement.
{"formula": "K3Sc2CrSe6", "space_group": "C2/m", "property": "Bader charges", "method": {"name": "r²SCAN+rVV10, with Bader's analysis of the density", "program": "our DFT code", "known_error": "In our tests on over 100 crystals, our DFT code's and VASP's mean charges of an element differed by 0.01 e in the median, and by about 0.3 e at most, in perchlorates, where our DFT code's match a calculation with all the electrons."}, "notes": ["A Bader charge is not an oxidation state: in a salt it's usually smaller, and in an alloy it also counts how the atoms share the space.", "Our own script averages the atoms' charges, and gives any maximum of the density on a bond between two like atoms of a non-metal or metalloid to those atoms.", "The remaining notes are on the crystal's structure and ground state.", "Without a U, the gap in r²SCAN+rVV10 of a compound with moments on an open d shell can be several times too narrow.", "r²SCAN+rVV10 can choose the wrong magnetic order, or give one to a crystal that really has none."], "caution": "The crystal's structure or ground state is in some doubt; see the notes after the results.", "structure": {"cell": {"a": 6.781, "b": 11.748, "c": 7.822, "beta": 106.84}, "sites": [["K", "2a", 0, 0, 0], ["K", "4g", 0, 0.3294, 0], ["Sc", "4h", 0, 0.1662, 0.5], ["Cr", "2d", 0, 0.5, 0.5], ["Se", "4i", 0.2444, 0, 0.6939], ["Se", "8j", 0.2244, 0.3398, 0.6924]], "relaxed_in": "r²SCAN+rVV10", "starting_structure": "a calculated one from the Alexandria database"}, "values": {"mean_charges_e": {"K": 0.78, "Sc": 1.82, "Cr": 1.31, "Se": -1.22}, "mean_basin_volumes_Å3": {"K": 20.7, "Sc": 10.8, "Cr": 11.2, "Se": 33.9}}, "ground_state": {"method": "r²SCAN+rVV10", "program": "our DFT code", "energy_above_hull_meV_per_atom": 19, "magnetic_order": "ferromagnetic", "kind_of_order_is_decided_in_this_method": false}, "notes_on_the_results": {"notes": ["The remaining notes are on the crystal's structure and ground state.", "The magnetic order is undecided, since the lowest states are too close to rank with confidence."]}, "run_times": {"this_property": ["Our DFT code, r²SCAN+rVV10 single point with Bader charges (12 atoms, 160 k-points, spin-polarised): 43 s on 16 vCPUs (Intel Xeon)."]}}